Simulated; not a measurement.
{"formula": "Hf3Ge2", "space_group": "P4/mbm", "property": "relaxed structure and ground state", "method": {"name": "SCAN", "program": "VASP 6.6.1", "in_general": "The crystal is relaxed with density functional theory in VASP, a plane-wave PAW code, using SCAN, a meta-GGA functional, with spin. DFT starts from a learned potential's guess (PET-MAD or PET-OMat) where that lies near the starting structure, and from the starting structure too where the guess goes far. A few collinear magnetic orders are tried wherever a moment survives, and the relaxation keeps the starting symmetry unless such an order lowers it. All this is at 0 K, for perfectly ordered crystals, without zero-point energy, spin–orbit coupling, a Hubbard U or long-range dispersion forces. VASP gives the energies, forces and stresses, and our own optimiser moves the atoms and the cell, with the stress corrected for the finite cutoff."}, "values": {"volume_Å3_per_atom": 18.27, "density_g_per_cm3": 12.37, "formation_energy_eV_per_atom": -0.759, "band_gap_eV": 0.0, "magnetic_order": "none"}, "structure": {"cell": {"a": 7.086, "c": 3.639}, "sites": [["Hf", "2a", 0, 0, 0], ["Hf", "4h", 0.1709, 0.6709, 0.5], ["Ge", "4g", 0.37, 0.87, 0]], "relaxed_in": "SCAN", "starting_structure": "a calculated one from the Materials Project", "before_relaxation": {"space_group": "P4/mbm", "cell": {"a": 7.1, "c": 3.701}, "sites": [["Hf", "2a", 0, 0, 0], ["Hf", "4h", 0.17, 0.67, 0.5], ["Ge", "4g", 0.3695, 0.8695, 0]]}}, "notes_on_the_results": {"notes": ["Relaxed Hf₃Ge₂: space group P4/mbm, 10 atoms in the primitive cell, 18.27 Å³ per atom, 12.37 g/cm³", "Neighbours: Hf1 has 4 Ge at 2.78 Å and 10 Hf (8 at 3.20 and 2 at 3.64 Å). Hf2 has 6 Ge (2 at 2.70 and 4 at 2.82 Å) and 5 Hf (4 at 3.20 and 1 at 3.43 Å). Ge has 1 Ge at 2.61 Å and 8 Hf (2 at 2.70, 2 at 2.78 and 4 at 2.82 Å).", "Formation energy: −0.759 eV per atom, from hcp Hf (space group P6_3/mmc) and Ge (space group Fd-3m).", "Magnetism: no moments. No lower state came from starting with parallel spins. The relaxation ended with a net 0.22 μB in its cell of 10 atoms, which counts as only a trace, so the final run had no spin.", "Band gap (SCAN): none, so it is a metal. The density of states at the Fermi level, averaged over about 0.1 eV, is 0.67 per eV per atom."]}, "run_times": {"this_calculation": ["VASP, SCAN single point, 4 runs (10 atoms): from 4.2 min (160 k-points, light settings) to 18 min (160 k-points, spin-polarised, light settings) on 4 vCPUs, summing to 46 min.", "The learned potential PET-OMat, finite-difference Hessian to precondition DFT's relaxation, 3 runs (10 atoms): 8 to 10 s each on 4 vCPUs (AMD EPYC), summing to 27 s.", "VASP, SCAN relaxation, 3 runs (10 atoms): from 7.5 min (252 k-points, 3 steps) to 29 min (108 k-points, spin-polarised, 4 steps) on 16 vCPUs, summing to 60 min.", "VASP, SCAN single point with band energies (10 atoms, 224 k-points, bands at 74 k-points): 12 min on 16 vCPUs (AMD EPYC).", "Together these used 22 vCPU-hours."]}}